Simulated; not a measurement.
{"formula": "Ba2LaCu2NbO8", "space_group": "I4/mcm", "property": "altermagnetism and spin splitting", "method": {"name": "r²SCAN+U (U = 3 eV on Cu)", "program": "dft", "known_error": "Its classing of a given order agreed with a second analysis for all 137 antiferromagnets in our tests, and r²SCAN overstated the largest splitting by 40% in the one metal that we set against photoemission (Yang et al., arXiv:2405.12575)."}, "notes": ["These values belong to the calculated collinear order, which may well not be the real one, and another order would have others.", "A mean splitting is over a k-mesh with points where symmetry allows no splitting, which in our tests made it typically 5% too low, and can hide most of a small one.", "The remaining notes are on the crystal's structure and ground state.", "In our tests on ten oxides and oxychlorides of divalent Cu, the gap in r²SCAN with a U missed measured ones by 0.4 eV on average, and was from 1.0 too narrow to 0.4 too wide.", "r²SCAN+U can choose the wrong magnetic order, or give one to a crystal that really has none."], "structure": {"cell": {"a": 5.61, "c": 24.182}, "sites": [["Ba", "8g", 0, 0.5, 0.0973], ["La", "4b", 0, 0.5, 0.25], ["Cu", "8f", 0, 0, 0.1768], ["Nb", "4c", 0, 0, 0], ["O", "8f", 0, 0, 0.0809], ["O", "8h", 0.2121, 0.7121, 0], ["O", "16l", 0.2493, 0.7493, 0.3149]], "relaxed_in": "r²SCAN+U (U = 3 eV on Cu)", "starting_structure": "a calculated one from the Materials Project"}, "values": {"is_altermagnet": true, "largest_spin_moment_within_a_sphere_μB": 0.59, "wave_type": "g", "mean_splitting_in_the_top_1_eV_of_filled_states_eV": 0.001, "mean_splitting_in_the_bottom_1_eV_of_empty_states_eV": 0.0, "largest_splitting_in_those_filled_states_eV": 0.027, "is_clearly_below_other_sorts_of_order": false, "best_other_order_less_best_altermagnet_meV_per_magnetic_atom": 0.0}, "ground_state": {"method": "r²SCAN+U", "program": "dft", "energy_above_hull_meV_per_atom": 0, "magnetic_order": "antiferromagnetic"}, "notes_on_the_results": {"notes": ["In the calculated order, spins are opposed in all of the Cu–Cu pairs at 3.54 Å and in all at 3.97 Å. The real crystal's pattern can be another.", "It is an altermagnet, of g-wave type. No translation or inversion takes one spin's atoms to the other's, but a twofold rotation does. So the two spins' bands are split, with a sign that changes across four surfaces through Γ. Of the orders that were searched, the best that isn't an altermagnet lies 2.8 meV per Cu higher. That compares the best order of each sort on the structure and k-points of the search's rougher runs, and so leaves out what each gains by relaxing. An order that alternates from cell to cell is no altermagnet. For each of the 3 distinct ways to double the cell, the one that is most like this order was also run, with no atom moved from this order's own relaxed structure. The lowest of those, which alternates across the (001) planes, lies within 0.5 meV per Cu of it, which is too close to rank. The energy that is given for the best other order counts the lowest of the doubled cells too.", "The splittings leave out spin–orbit coupling, and are between each band and the same band of the other spin at its k-point. The largest splitting found in the top 1 eV of the filled states is 0.027 eV, between −0.98 and −0.95 eV from the valence top, at a point near k = (0.33, 0.17, 1). Bands are paired in order of energy, which understates a splitting where they cross. Here k is in the reciprocal axes of the conventional cell."]}, "run_times": {"this_property": ["r²SCAN+U single point, 4 runs (spin-polarised): from 13 s (28 atoms, 72 k-points) to 67 s (56 atoms, 36 k-points) on 16 vCPUs (AMD EPYC), summing to 2.8 min."]}}